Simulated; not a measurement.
{"formula": "BeTe", "space_group": "F-43m", "property": "the thermal expansion, the Grüneisen parameter, and the volume and bulk modulus when warm", "method": {"name": "quasi-harmonic phonons, starting from the crystal as relaxed in r²SCAN", "program": "The DFT code; the learned potential PET-OMAD; the learned potential PET-MAD; the learned potential PET-OMat", "settings": {"functional": "r2SCAN", "axes": false}, "run_in": "r²SCAN", "by_quantity": ["bulk modulus: r²SCAN, Reuss's bound at 300 K", "Grüneisen parameter, linear thermal expansion: r²SCAN, quasi-harmonic to first order, at 300 K", "heat capacity: r²SCAN, quasi-harmonic to first order, at constant pressure, with the electrons' part, if any, at 300 K", "mean linear thermal expansion: r²SCAN, quasi-harmonic to first order"], "in_general": "Phonons at a few wavevectors are calculated with the crystal pulled and pushed, after relaxing it in the chosen functional. Grüneisen's relation gives the expansion, at the volume of 0 K. Further anharmonicity and magnetic disorder are left out. For 50 simple crystals at 300 K, PBEsol and r²SCAN were typically 5–10% off measurement, and one time in ten a quarter off (Adachi, 2009; Corruccini and Gniewek, 1961; others). The DFT code gives the forces and stresses. Our own scripts take the compliance and the phonons by finite differences, and sum over the modes. Learned potentials, on structures that they relaxed, usually guide the choice of wavevectors and swelling.", "caveats": ["Learned potentials only chose its wavevectors and screened its stability.", "This first-order formula was chosen here over the full quasi-harmonic one because it matched measured expansions better, and this crystal may have been among those compared."]}, "caution": "Some of these results are doubtful; see the notes after them.", "structure": {"cell": {"a": 5.658}, "sites": [["Be", "4a", 0, 0, 0], ["Te", "4c", 0.25, 0.25, 0.25]], "relaxed_in": "r²SCAN", "starting_structure": "a calculated one from the Materials Project"}, "values": {"mean_linear_thermal_expansion_at_300_K_by_r²SCAN_in_10⁻⁶/K": 8.4, "mean_linear_thermal_expansion_from_300_to_1000_K_by_r²SCAN_in_10⁻⁶/K": 10.0, "mean_Grüneisen_parameter_at_300_K_by_r²SCAN": 0.96, "thermal_pressure_coefficient_at_300_K_by_r²SCAN_in_MPa/K": 1.45, "Reuss_bulk_modulus_at_300_K_by_r²SCAN_in_GPa": "57.0 (and 59.3 at 0 K without vibrations)", "heat_capacity_at_constant_pressure_at_300_K_by_r²SCAN_in_J/(K·mol_of_atoms)": 21.0, "volume_at_300_K_with_vibrations_by_r²SCAN_in_Å³_per_atom": "22.91 (and 22.64 without them)", "mean_linear_thermal_expansion_at_300_K_in_the_full_quasi-harmonic_approximation_by_r²SCAN_in_10⁻⁶/K": 8.6, "share_of_the_positive_part_of_the_expansion_at_300_K_that_modes_with_a_negative_Grüneisen_parameter_cancel_by_r²SCAN_in_%": 0}, "notes_on_the_results": {"notes": ["Thermal expansion, quasi-harmonic to first order, in the DFT code with r²SCAN. The phonons are frozen waves at 5 special wavevectors, in supercells of up to 8 atoms, with the crystal pulled and pushed by up to 0.8%. The wavevectors were chosen by the learned potentials PET-OMAD and PET-MAD, which give 7.0 and 9.0 × 10⁻⁶/K for the mean coefficient, on structures that the potentials relaxed and DFT didn't. In our tests such a set typically missed a denser one's mean coefficient by 1%, and one time in ten by 4%.", "At 300 K the mean linear coefficient is 8.4 × 10⁻⁶/K. The mean coefficient is 2.8 at 100 K, 6.4 at 200 K, 9.3 at 400 K, 9.8 at 500 K, 10.3 at 700 K, 10.6 at 1000 K and 10.7 at 1300 K, and averages 10.0 from 300 to 1000 K. The modes and the stiffness are kept as at 0 K, so a real crystal's coefficient usually rises further when hot.", "At 300 K the coefficient is the mean Grüneisen parameter, 0.96, times the heat capacity, 1.51 J/(K cm³), over three times the bulk modulus, 57.7 GPa by Reuss's bound, all at the volume that zero-point motion gives at 0 K. The first two multiply to the thermal pressure coefficient, by which the pressure rises at fixed volume: 1.45 MPa/K. The full quasi-harmonic approximation, which lets the crystal soften as it swells and here, as a simplification, takes each frequency as a straight line in the strain, gives 8.6 × 10⁻⁶/K, and in insulators tends to overshoot.", "The lower half of the modes, at 109 cm⁻¹ on average and with 96% of their kinetic energy on Te, have a Grüneisen parameter of 0.55, and add 2.8 × 10⁻⁶/K to the mean coefficient. For the upper half (446 cm⁻¹, 96% on Be) those are 1.54 and 5.6. In our test, a finer set of wavevectors typically moved such a parameter by under 0.1, but by up to 0.4, and a frequency by up to 6%. No mode at these wavevectors has a negative Grüneisen parameter.", "Zero-point motion changes the static crystal's volume by +0.83%, and warming to 300 K by a further +0.40%, which makes 22.91 Å³ per atom. That takes the bulk modulus from the static crystal's 59.3 GPa to 57.0. The heat capacity at 300 K is 20.8 J/(K·mol of atoms) at constant volume, and 21.0 at constant pressure.", "The calculated modes' frequencies follow, in cm⁻¹ at the volume of 0 K, with each one's Grüneisen parameter under an even pressure in brackets. At q = (1/4, 1/4, 1/4), which stands for 12.5% of the zone: 2 × 57 (0.12), 114 (1.14), 2 × 440 (1.54), 495 (1.10). At q = (1/2, 0, 0), which stands for 12.5% of the zone: 2 × 78 (0.34), 116 (1.15), 2 × 422 (1.68), 511 (1.03). At q = (3/4, 1/4, 1/4), which stands for 37.5% of the zone: 92 (0.00), 116 (0.56), 146 (0.99), 417 (1.77), 423 (1.76), 490 (1.16). At q = (1/2, 1/2, 0), which stands for 25.0% of the zone: 82 (0.08), 114 (0.68), 135 (0.96), 428 (1.66), 435 (1.73), 471 (1.18). At W, which stands for 12.5% of the zone: 118 (0.34), 129 (0.37), 139 (1.14), 406 (1.90), 438 (1.76), 464 (1.19). Here q is in the reciprocal axes of the conventional cell.", "In DFT the crystal is stable at the wavevectors that were calculated, near the volume that zero-point motion gives it, and hasn't been tested elsewhere. It is stable throughout the zone in the learned potentials PET-OMAD, PET-MAD and PET-OMat, on structures that the potentials relaxed and DFT didn't. Left out are defects, melting and other changes of phase, and any anharmonicity beyond the modes' shift with strain."], "on_the_method": {"caveats": ["The wavevectors were chosen by the learned potentials PET-OMAD and PET-MAD, which give 7.0 and 9.0 × 10⁻⁶/K for the mean coefficient, on structures that the potentials relaxed and DFT didn't. In our tests such a set typically missed a denser one's mean coefficient by 1%, and one time in ten by 4%.", "For the upper half (446 cm⁻¹, 96% on Be) those are 1.54 and 5.6. In our test, a finer set of wavevectors typically moved such a parameter by under 0.1, but by up to 0.4, and a frequency by up to 6%."]}}, "run_times": {"this_calculation": ["The learned potential PET-OMAD, relaxation, and quasi-harmonic phonons in supercells (2-atom unit cell): 33 s on 4 vCPUs (AMD EPYC).", "The learned potential PET-MAD, relaxation, and quasi-harmonic phonons in supercells (2-atom unit cell): 22 s on 4 vCPUs (Intel Xeon).", "The learned potential PET-OMat, relaxation, and quasi-harmonic phonons in supercells (2-atom unit cell): 34 s on 4 vCPUs (AMD EPYC).", "r²SCAN single point, 26 runs: from 2 s (2 atoms, 8×8×8 k-mesh) to 48 s (8 atoms, 128 k-points) on 4 vCPUs (Intel Xeon), summing to 10 min.", "Together these used 47 vCPU-minutes."]}}